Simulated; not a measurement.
{"material": "Mg(0001) on La₂SiO₅(−101) (X1 oxyorthosilicate structure)", "family": "metal films on ceramics with which they would react", "design": {"metal": "Mg(0001)", "substrate": "La2SiO5(-101)"}, "interface": "Mg(0001) on La₂SiO₅(−101) (X1 oxyorthosilicate structure)", "metal_structure": "hcp", "model": "A clean film on a clean face, at 0 K. It is strained to a common cell with at least six of its atoms to a layer, and never to a smaller one or a multiple of that, even where the two lattices match, so it usually meets the face at many different sites. The work of adhesion is the work to part them, or twice the metal's surface energy if that is less. The contact angle follows from it by the Young–Dupré equation.", "method": "r²SCAN+rVV10 with PAW at 450 eV, in the DFT code. The learned potential PET-MAD searched for the face's reconstruction and the film's placing, and DFT relaxed the lowest that it found, with the ceramic's lower half held and the film's outer layers rigid. There is no dipole correction. Each material's crystal and surface energy, and an insulator's band edges, were calculated once beforehand, and aren't among this design's timed runs.", "check_against_measurements": {"summary": "This method failed its check. On 45 pairs that would react, changes in the work of adhesion were 1.3 J/m² from those of liquid drops, mostly read at second hand, where 0.45 was allowed and predicting none gives 0.94. Under half of the large changes had the right sign. The drops' works were divided by 0.78, for temperature. A real drop lies on the products of its reaction, while this film lies on the unreacted crystal. The angle was not scored, and the height and any barrier are unchecked.", "properties": {}}, "warnings": ["To fit the cell, the film is strained by over 7% in one direction, far more than a thick film would hold. The work to part is that strained film's, while the metal's surface energy, which sets the contact angle and caps the work of adhesion, is the unstrained one."], "work_of_adhesion_J_per_m2": 0.77, "work_to_part_J_per_m2": 0.77, "work_to_part_before_sides_relax_J_per_m2": 1.11, "work_to_part_by_PET_MAD_J_per_m2": 0.62, "given_back_as_sides_relax_J_per_m2": {"film": 0.17, "ceramic": 0.18}, "contact_angle_degrees": 80, "metal_surface_energy_J_per_m2": 0.66, "ceramic_surface_energy_mean_of_both_faces_J_per_m2": 0.92, "first_layer_above_highest_ceramic_atom_angstrom": 1.96, "first_layer_to_nearest_ceramic_atom": {"Mg–O": {"least_angstrom": 2.04, "mean_angstrom": 2.78, "film_atoms": 16, "film_atoms_near_the_least": 9, "near_means_within_angstrom": 0.35}, "Mg–La": {"least_angstrom": 3.37, "mean_angstrom": 3.65, "film_atoms": 16, "film_atoms_near_the_least": 10, "near_means_within_angstrom": 0.35}, "Mg–Si": {"least_angstrom": 2.98, "mean_angstrom": 4.01, "film_atoms": 16, "film_atoms_near_the_least": 4, "near_means_within_angstrom": 0.35}}, "in_the_top_angstrom_of_a_cell_of_the_bare_face": "5 O and 2 La", "area_angstrom2": 144.9, "film_principal_strains": [0.0729, -0.0388], "angle_as_laid_between_film_shortest_in_plane_bond_and_face_shortest_repeat_degrees": 10.5, "k_mesh": [2, 2, 1], "electron_barrier_with_HSE06_edges_eV": 1.65, "ceramic_HSE06_gap_on_its_mesh_eV": 6.28, "barrier_range_over_the_middle_atoms_eV": 0.38, "barrier_definition": "The bulk's HSE06 conduction edge, lined up on the electrostatic potential at the slab's middle atoms, less the slab's r²SCAN+rVV10 Fermi level. The range is the span of those atoms' line-ups. That span is between single sites of a thin, relaxed slab, and isn't the mean's error. In 173 test designs the innermost atoms alone moved the mean by at most about 0.25 eV.", "bulk_HSE06_and_r2SCAN_edges_seconds_on_16_CPUs": 377, "crystals": ["La₂SiO₅ is indexed in P21/c, with a = 9.288 Å, b = 7.463 Å, c = 7.031 Å, β = 108.5°, as DFT relaxed it. It started from the Materials Project's entry mp-5152, which PET-MAD relaxed first."], "structure_relaxed_by_PET_MAD": {"cell_angstrom": [[-9.705, 7.463, 0.0], [-9.705, -7.463, 0.0], [0.0, 0.0, 32.543]], "elements": ["O", "O", "O", "O", "O", "O", "O", "O", "O", "O", "La", "La", "La", "La", "Si", "Si", "Si", "Si", "La", "La", "La", "La", "O", "O", "O", "O", "O", "O", "O", "O", "O", "O", "O", "O", "O", "O", "O", "O", "O", "O", "O", "O", "La", "La", "La", "La", "Si", "Si", "Si", "Si", "La", "La", "La", "La", "O", "O", "O", "O", "O", "O", "O", "O", "O", "O", "O", "O", "O", "O", "O", "O", "O", "O", "O", "O", "La", "La", "La", "La", "Si", "Si", "Si", "Si", "La", "La", "La", "La", "O", "O", "O", "O", "O", "O", "O", "O", "O", "O", "O", "O", "O", "O", "O", "O", "O", "O", "O", "O", "La", "La", "La", "La", "Si", "Si", "Si", "Si", "La", "La", "La", "La", "O", "O", "O", "O", "O", "O", "O", "O", "O", "O", "Mg", "Mg", "Mg", "Mg", "Mg", "Mg", "Mg", "Mg", "Mg", "Mg", "Mg", "Mg", "Mg", "Mg", "Mg", "Mg", "Mg", "Mg", "Mg", "Mg", "Mg", "Mg", "Mg", "Mg", "Mg", "Mg", "Mg", "Mg", "Mg", "Mg", "Mg", "Mg", "Mg", "Mg", "Mg", "Mg", "Mg", "Mg", "Mg", "Mg", "Mg", "Mg", "Mg", "Mg", "Mg", "Mg", "Mg", "Mg", "Mg", "Mg", "Mg", "Mg", "Mg", "Mg", "Mg", "Mg", "Mg", "Mg", "Mg", "Mg", "Mg", "Mg", "Mg", "Mg"], "positions_angstrom": [[-1.15, 0.616, 5.5], [-10.854, 0.616, 5.5], [-14.304, -3.569, 5.762], [-14.304, 3.894, 5.762], [-7.136, 2.738, 5.928], [-7.136, -4.725, 5.928], [-12.169, -1.864, 6.047], [-2.465, -1.864, 6.047], [-16.858, -0.92, 6.165], [-7.154, -0.92, 6.165], [-12.216, -4.778, 6.361], [-12.216, 2.685, 6.361], [-8.574, 0.905, 6.425], [-8.574, -6.558, 6.425], [-11.404, -0.537, 6.542], [-1.699, -0.537, 6.542], [-5.698, 3.066, 6.633], [-15.403, 3.066, 6.633], [-8.412, 4.7, 6.858], [-8.412, -2.763, 6.858], [-14.547, -1.312, 6.825], [-4.842, -1.312, 6.825], [-9.968, -4.585, 7.126], [-9.968, 2.878, 7.126], [-4.922, 1.775, 7.206], [-14.626, 1.775, 7.206], [-10.046, -0.945, 7.402], [-10.046, 6.518, 7.402], [-2.771, 0.322, 7.454], [-12.476, 0.322, 7.454], [-6.142, 4.211, 7.765], [-6.142, -3.252, 7.765], [-12.368, -4.26, 8.635], [-12.368, 3.203, 8.635], [-15.762, -0.319, 8.937], [-6.057, -0.319, 8.937], [-8.469, 0.986, 8.927], [-8.469, -6.477, 8.927], [-13.64, -1.86, 9.116], [-3.936, -1.86, 9.116], [-8.627, 4.664, 9.195], [-8.627, -2.799, 9.195], [-3.975, 1.092, 9.443], [-13.679, 1.092, 9.443], [-10.063, -4.665, 9.576], [-10.063, 2.798, 9.576], [-12.899, -3.145, 9.734], [-12.899, 4.318, 9.734], [-7.126, 0.577, 9.789], [-16.83, 0.577, 9.789], [-9.979, -0.926, 9.946], [-9.979, 6.537, 9.946], [-16.055, -2.574, 10.086], [-6.35, -2.574, 10.086], [-1.666, 0.945, 10.34], [-11.371, 0.945, 10.34], [-6.379, 1.868, 10.385], [-16.083, 1.868, 10.385], [-11.535, -2.76, 10.556], [-11.535, 4.703, 10.556], [-13.946, -4.008, 10.637], [-13.946, 3.455, 10.637], [-17.392, -0.508, 10.896], [-7.688, -0.508, 10.896], [-4.166, 0.535, 11.894], [-13.848, 0.552, 11.864], [-7.561, 3.984, 12.176], [-7.567, -3.463, 12.159], [-9.962, -4.718, 12.172], [-9.971, 2.769, 12.232], [-15.154, -1.834, 12.344], [-5.434, -1.846, 12.413], [-10.116, -0.935, 12.425], [-10.121, 6.528, 12.423], [-5.451, 2.592, 12.662], [-15.144, 2.601, 12.655], [-1.842, 0.952, 12.738], [-11.534, 0.95, 12.747], [-14.376, -0.569, 12.936], [-4.679, -0.563, 13.005], [-8.623, 3.143, 13.083], [-8.619, -4.354, 13.034], [-11.431, -2.807, 13.106], [-11.446, 4.679, 13.147], [-17.569, -1.095, 13.25], [-7.871, -1.127, 13.277], [-12.906, -4.641, 13.548], [-12.876, 2.822, 13.603], [-7.912, 1.85, 13.731], [-7.879, -5.658, 13.618], [-13.001, -0.995, 13.722], [-3.289, -0.947, 13.797], [-5.704, 0.28, 13.968], [-15.376, 0.265, 13.922], [-9.164, 4.274, 14.156], [-9.194, -3.272, 14.139], [-5.65, 3.219, 15.069], [-5.681, -4.347, 15.027], [-18.74, -0.255, 15.352], [-9.1, -0.361, 15.404], [-1.666, 1.126, 15.324], [-11.47, 0.976, 15.35], [-16.647, -1.857, 15.544], [-7.051, -1.982, 15.481], [-11.568, -2.742, 15.57], [-11.529, 4.72, 15.636], [-6.926, 1.203, 16.005], [-16.586, 1.144, 15.935], [-13.02, -4.596, 15.928], [-13.009, 2.862, 15.979], [-6.152, 4.351, 16.152], [-6.102, -3.133, 16.064], [-10.067, -6.774, 16.199], [-10.18, 0.519, 16.245], [-13.018, -0.874, 16.19], [-3.216, -0.818, 16.298], [-9.336, 4.938, 16.46], [-9.363, -2.653, 16.459], [-4.607, 1.063, 16.836], [-14.393, 0.944, 16.812], [-9.406, 1.77, 16.905], [-9.221, -5.516, 16.795], [-14.475, -2.693, 16.925], [-4.648, -2.617, 16.554], [-7.185, 3.496, 17.093], [-6.928, -3.934, 17.231], [-10.818, -0.518, 17.364], [-0.977, -0.356, 17.305], [-21.352, 3.293, 19.374], [-18.492, 2.029, 18.824], [-14.608, 0.756, 18.834], [-21.324, 6.697, 19.249], [-23.85, 1.241, 18.873], [-20.734, -0.096, 19.25], [-17.288, -0.896, 19.363], [-23.93, 4.968, 18.996], [-26.4, -0.426, 19.392], [-23.182, -1.886, 19.62], [-19.716, -2.952, 19.781], [-26.534, 3.292, 19.128], [-28.57, -2.528, 19.857], [-25.715, -3.64, 19.132], [-22.098, -4.777, 19.561], [-28.978, 1.581, 18.91], [-23.264, 3.419, 21.804], [-19.97, 2.094, 21.799], [-16.891, 0.79, 21.826], [-23.743, 6.761, 21.701], [-25.599, 1.514, 21.757], [-22.504, 0.279, 21.833], [-19.343, -1.014, 21.954], [-26.161, 4.856, 21.811], [-28.107, -0.325, 21.917], [-24.992, -1.615, 21.945], [-21.747, -2.989, 22.053], [-28.48, 2.84, 21.962], [-20.868, 5.25, 21.981], [-17.47, 3.813, 22.05], [-24.189, -4.82, 21.752], [-30.954, 1.065, 21.913], [-21.194, 3.507, 24.48], [-18.161, 2.108, 24.48], [-15.128, 0.709, 24.48], [-21.8, 6.772, 24.48], [-23.62, 1.642, 24.48], [-20.587, 0.242, 24.48], [-17.554, -1.157, 24.48], [-24.226, 4.906, 24.48], [-26.046, -0.224, 24.48], [-23.013, -1.624, 24.48], [-19.981, -3.023, 24.48], [-26.653, 3.041, 24.48], [-28.472, -2.09, 24.48], [-25.44, -3.489, 24.48], [-22.407, -4.889, 24.48], [-29.079, 1.175, 24.48], [-23.013, 3.352, 27.043], [-19.981, 1.952, 27.043], [-16.948, 0.553, 27.043], [-23.62, 6.617, 27.043], [-25.44, 1.486, 27.043], [-22.407, 0.087, 27.043], [-19.374, -1.312, 27.043], [-26.046, 4.751, 27.043], [-27.866, -0.38, 27.043], [-24.833, -1.779, 27.043], [-21.8, -3.178, 27.043], [-28.472, 2.885, 27.043], [-20.587, 5.218, 27.043], [-17.554, 3.818, 27.043], [-24.226, -5.044, 27.043], [-30.898, 1.02, 27.043]]}, "structure_relaxed_by_DFT": {"cell_angstrom": [[-9.705, 7.463, 0.0], [-9.705, -7.463, 0.0], [0.0, 0.0, 32.543]], "elements": ["O", "O", "O", "O", "O", "O", "O", "O", "O", "O", "La", "La", "La", "La", "Si", "Si", "Si", "Si", "La", "La", "La", "La", "O", "O", "O", "O", "O", "O", "O", "O", "O", "O", "O", "O", "O", "O", "O", "O", "O", "O", "O", "O", "La", "La", "La", "La", "Si", "Si", "Si", "Si", "La", "La", "La", "La", "O", "O", "O", "O", "O", "O", "O", "O", "O", "O", "O", "O", "O", "O", "O", "O", "O", "O", "O", "O", "La", "La", "La", "La", "Si", "Si", "Si", "Si", "La", "La", "La", "La", "O", "O", "O", "O", "O", "O", "O", "O", "O", "O", "O", "O", "O", "O", "O", "O", "O", "O", "O", "O", "La", "La", "La", "La", "Si", "Si", "Si", "Si", "La", "La", "La", "La", "O", "O", "O", "O", "O", "O", "O", "O", "O", "O", "Mg", "Mg", "Mg", "Mg", "Mg", "Mg", "Mg", "Mg", "Mg", "Mg", "Mg", "Mg", "Mg", "Mg", "Mg", "Mg", "Mg", "Mg", "Mg", "Mg", "Mg", "Mg", "Mg", "Mg", "Mg", "Mg", "Mg", "Mg", "Mg", "Mg", "Mg", "Mg", "Mg", "Mg", "Mg", "Mg", "Mg", "Mg", "Mg", "Mg", "Mg", "Mg", "Mg", "Mg", "Mg", "Mg", "Mg", "Mg", "Mg", "Mg", "Mg", "Mg", "Mg", "Mg", "Mg", "Mg", "Mg", "Mg", "Mg", "Mg", "Mg", "Mg", "Mg", "Mg"], "positions_angstrom": [[-1.15, 0.616, 5.5], [-10.854, 0.616, 5.5], [-14.304, -3.569, 5.762], [-14.304, 3.894, 5.762], [-7.136, 2.738, 5.928], [-7.136, -4.725, 5.928], [-12.169, -1.864, 6.047], [-2.465, -1.864, 6.047], [-16.858, -0.92, 6.165], [-7.154, -0.92, 6.165], [-12.216, -4.778, 6.361], [-12.216, 2.685, 6.361], [-8.574, 0.905, 6.425], [-8.574, -6.558, 6.425], [-11.404, -0.537, 6.542], [-1.699, -0.537, 6.542], [-5.698, 3.066, 6.633], [-15.403, 3.066, 6.633], [-8.412, 4.7, 6.858], [-8.412, -2.763, 6.858], [-14.547, -1.312, 6.825], [-4.842, -1.312, 6.825], [-9.968, -4.585, 7.126], [-9.968, 2.878, 7.126], [-4.922, 1.775, 7.206], [-14.626, 1.775, 7.206], [-10.046, -0.945, 7.402], [-10.046, 6.518, 7.402], [-2.771, 0.322, 7.454], [-12.476, 0.322, 7.454], [-6.142, 4.211, 7.765], [-6.142, -3.252, 7.765], [-12.368, -4.26, 8.635], [-12.368, 3.203, 8.635], [-15.762, -0.319, 8.937], [-6.057, -0.319, 8.937], [-8.469, 0.986, 8.927], [-8.469, -6.477, 8.927], [-13.64, -1.86, 9.116], [-3.936, -1.86, 9.116], [-8.627, 4.664, 9.195], [-8.627, -2.799, 9.195], [-3.975, 1.092, 9.443], [-13.679, 1.092, 9.443], [-10.063, -4.665, 9.576], [-10.063, 2.798, 9.576], [-12.899, -3.145, 9.734], [-12.899, 4.318, 9.734], [-7.126, 0.577, 9.789], [-16.83, 0.577, 9.789], [-9.979, -0.926, 9.946], [-9.979, 6.537, 9.946], [-16.055, -2.574, 10.086], [-6.35, -2.574, 10.086], [-1.666, 0.945, 10.34], [-11.371, 0.945, 10.34], [-6.379, 1.868, 10.385], [-16.083, 1.868, 10.385], [-11.535, -2.76, 10.556], [-11.535, 4.703, 10.556], [-13.946, -4.008, 10.637], [-13.946, 3.455, 10.637], [-17.392, -0.508, 10.896], [-7.688, -0.508, 10.896], [-4.149, 0.509, 11.853], [-13.826, 0.516, 11.826], [-7.547, 3.983, 12.135], [-7.549, -3.469, 12.117], [-9.95, -4.738, 12.122], [-9.953, 2.741, 12.181], [-15.153, -1.859, 12.323], [-5.432, -1.868, 12.38], [-10.12, -0.938, 12.388], [-10.124, 6.523, 12.39], [-5.451, 2.566, 12.668], [-15.143, 2.568, 12.651], [-1.834, 0.939, 12.751], [-11.526, 0.937, 12.764], [-14.364, -0.594, 12.91], [-4.665, -0.587, 12.971], [-8.605, 3.125, 13.038], [-8.602, -4.37, 12.986], [-11.418, -2.82, 13.108], [-11.432, 4.663, 13.15], [-17.553, -1.105, 13.256], [-7.852, -1.128, 13.279], [-12.893, -4.652, 13.517], [-12.863, 2.806, 13.573], [-7.869, 1.836, 13.67], [-7.854, -5.676, 13.557], [-12.995, -1.012, 13.714], [-3.279, -0.963, 13.774], [-5.691, 0.269, 13.924], [-15.371, 0.265, 13.87], [-9.151, 4.243, 14.12], [-9.178, -3.294, 14.093], [-5.641, 3.23, 15.032], [-5.684, -4.35, 14.986], [-18.735, -0.253, 15.309], [-9.081, -0.362, 15.339], [-1.656, 1.125, 15.29], [-11.434, 0.989, 15.323], [-16.629, -1.84, 15.5], [-7.031, -1.985, 15.444], [-11.566, -2.766, 15.529], [-11.526, 4.702, 15.591], [-6.919, 1.206, 15.996], [-16.577, 1.149, 15.905], [-13.02, -4.606, 15.912], [-13.008, 2.843, 15.968], [-6.146, 4.362, 16.118], [-6.091, -3.14, 16.032], [-10.055, -6.776, 16.171], [-10.147, 0.506, 16.217], [-12.995, -0.893, 16.186], [-3.21, -0.837, 16.291], [-9.328, 4.932, 16.437], [-9.334, -2.666, 16.415], [-4.596, 1.062, 16.813], [-14.394, 0.918, 16.778], [-9.333, 1.716, 16.912], [-9.196, -5.526, 16.767], [-14.47, -2.698, 16.908], [-4.636, -2.632, 16.53], [-7.187, 3.508, 17.056], [-6.91, -3.948, 17.201], [-10.802, -0.553, 17.304], [-0.971, -0.36, 17.275], [-21.326, 3.364, 19.376], [-18.468, 2.09, 18.848], [-14.674, 0.749, 18.848], [-21.342, 6.755, 19.268], [-23.808, 1.3, 18.908], [-20.694, 0.014, 19.256], [-17.364, -0.931, 19.388], [-23.997, 4.978, 19.055], [-26.311, -0.374, 19.401], [-23.132, -1.852, 19.656], [-19.835, -2.942, 19.723], [-26.598, 3.312, 19.134], [-28.525, -2.398, 19.796], [-25.689, -3.584, 19.128], [-22.141, -4.798, 19.525], [-28.982, 1.554, 18.951], [-23.204, 3.401, 21.794], [-20.003, 2.052, 21.782], [-16.9, 0.772, 21.79], [-23.673, 6.783, 21.706], [-25.56, 1.53, 21.741], [-22.519, 0.252, 21.833], [-19.346, -1.068, 21.929], [-26.088, 4.895, 21.808], [-28.064, -0.28, 21.887], [-25.012, -1.646, 21.92], [-21.762, -3.027, 22.035], [-28.448, 2.901, 21.896], [-20.814, 5.25, 21.958], [-17.526, 3.802, 21.99], [-24.207, -4.836, 21.742], [-30.9, 1.103, 21.881], [-21.188, 3.499, 24.436], [-18.155, 2.1, 24.436], [-15.123, 0.7, 24.436], [-21.795, 6.764, 24.436], [-23.614, 1.633, 24.436], [-20.582, 0.234, 24.436], [-17.549, -1.165, 24.436], [-24.221, 4.898, 24.436], [-26.04, -0.232, 24.436], [-23.008, -1.632, 24.436], [-19.975, -3.031, 24.436], [-26.647, 3.033, 24.436], [-28.466, -2.098, 24.436], [-25.434, -3.497, 24.436], [-22.401, -4.897, 24.436], [-29.073, 1.167, 24.436], [-23.008, 3.344, 26.999], [-19.975, 1.944, 26.999], [-16.942, 0.545, 26.999], [-23.614, 6.609, 26.999], [-25.434, 1.478, 26.999], [-22.401, 0.079, 26.999], [-19.368, -1.321, 26.999], [-26.04, 4.743, 26.999], [-27.86, -0.388, 26.999], [-24.827, -1.787, 26.999], [-21.794, -3.186, 26.999], [-28.466, 2.877, 26.999], [-20.581, 5.209, 26.999], [-17.549, 3.81, 26.999], [-24.221, -5.052, 26.999], [-30.893, 1.012, 26.999]]}, "notes_on_the_results": {"warnings": ["By PET-MAD's energies of known phases, these two would react, by 0.25 eV an atom. This is their contact before any new phase has grown."]}, "run_times": ["search of a film's placings with PET-MAD (192 atoms): 242 s on 16 vCPUs (AMD EPYC).", "r²SCAN+rVV10 relaxation of a slab, 5 runs (64 to 192 atoms): 45 to 1,315 s each on 16 vCPUs (AMD EPYC, Intel Xeon).", "r²SCAN+rVV10 levels of a slab (192 atoms): 159 s on 16 vCPUs (Intel Xeon)."]}